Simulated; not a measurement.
{"title": "A matched pair for the selective deposition of Mo: MoOF₄, with no inhibitor, on Mo(110) and on TiO₂", "precursor": "MoOF₄ [tetrafluorooxomolybdenum]", "co-reactant": "H₂ [hydrogen]", "series": ["Selective deposition: each precursor, with no inhibitor, on two surfaces. The first is bare Mo(110), and the second is amorphous TiO₂ with 4.1 OH per nm²", "Selective deposition: MoOF₄ [tetrafluorooxomolybdenum], with no inhibitor, on two surfaces. The first is bare Mo(110), and the second is each member in turn"], "method": "Plane-wave PAW DFT, on periodic slabs. Learned potentials quenched any glass and proposed the poses and paths, and r²SCAN+rVV10 refined the lowest, so it gives the structures, bond lengths and charges. The other functionals' energies are single points on those structures, with hybrids only where the slab has a gap. A lower pose or path may exist, and only a few sorts of first reaction were searched.", "known_errors": "Such calculations failed our test of whether they predict a measured selectivity. A kinetic rule, which we fixed beforehand, turned their energies into a call of growth on one surface, on the other, or with no selectivity. It was right for 22 of 50 published cases (44%), where always saying “no selectivity” is right for 25. Of the 25 selective cases it got 6 and had 3 backwards, and it called 9 of the other 25 selective. Where all the functionals agreed it was right for 19 of 38. On 24 further cases it got 11, as does that same guess. This tests the slabs, the energies and that rule together, and says nothing of any one energy's accuracy. The simpler comparisons of rates that are given here weren't tested themselves, and neither they nor the methods' agreement should be read as a forecast of whether or where a film grows. Each surface is one small, ideal patch, which is taken to stay as it is. A rate is that of the most reactive site that was found, however scarce, so a face with few such sites can seem as reactive as one with many. Steps, grain boundaries, dirt, later reactions, the precursor's decomposition in the gas and the growth of nuclei are left out, so a ratio of first steps' rates isn't a film's selectivity. This method's transition states missed our check against measurements: r²SCAN+rVV10 put 18 of 19, mostly of small molecules on silicon and metals, lower against the gas than experiments do, and was off by 0.38 eV on average (76% of their mean size, or 3.7 decades in a rate at 250 °C), and rev-vdW-DF2 by 0.30 eV (59%). A second check judged r²SCAN+rVV10's mean errors by pass marks that we fixed beforehand. Its measurements are mostly of small molecules, and its desorptions mostly of weakly bound ones, near 200 K. The 55 free-energy barriers to desorption from metals were 22% off, mostly too high, which passes, but is no better than guessing one value for all (rev-vdW-DF2 was 30% off, mostly too low, and misses). Without Au and Ag r²SCAN+rVV10's error is 32%, which would miss. The 31 on bare oxides and graphite were 18% off, which passes (rev-vdW-DF2 was 29% off, and misses). The 20 prefactors of desorption were 1.5 decades off, mostly too high, which only just passes, but is no better than guessing one value for all. The 16 free-energy barriers to a first reaction on metals were 26% off, mostly too low, which misses (rev-vdW-DF2 was 26% off, mostly too low, and misses). The 14 free-energy barriers to a layer's decomposition on metals were 51% off, mostly too high, which misses, and is no better than guessing one value for all (rev-vdW-DF2 was 50% off, and misses). The worst was four times too high, in a perfect layer that left its fragments no free site, and 3 more layers gave no value. The 10 chances that a precursor reacts at a collision were 4.2 decades off, too high in 8, which misses, and is no better than guessing one value for all (rev-vdW-DF2 was 4.0 decades off, too high in 8, and misses). About half of those references are our estimates from the dose that saturates a face, whereas the calculation is for its best site. The 12 chances that H₂ or CH₄ reacts at a collision with a metal were 1.6 decades off, too high in 12, which passes (rev-vdW-DF2 was 1.0 decades off, too high in 10, and passes). The 43 full layers' densities were 27% off, which misses. On metals the outcome was right for 42 of 43 molecules that react on heating, and 18 of 27 that leave whole, which misses. Another 5 of its slowest cases hadn't ended. No rate was checked for a precursor of Mo, Ru or Hf, on a native oxide, or for any precursor on a layer.", "definitions": "Energies are electronic ones, in eV, with no zero-point term. A binding energy, a top and a reaction energy count from the surface and the molecule apart, and are negative where they lie lower. A reaction's top is its highest saddle, or what stands in for one, and its products may lie higher still. Its barrier is that top above the whole molecule's bound state, as it's given. No barrier was searched between that state and the gas or a path's start, so the desorption barrier is taken as the binding's size. A reaction's values are those of the site where its path was followed, and its product may lie lower at another. A table of the fastest reaction's rates takes each method's own fastest at each temperature. Where an earlier saddle is given, though, it does lie between the gas and the bound state, and the top is the highest after it. A star marks what is bound to the surface, and ·H a molecule or ligand that has taken up a hydrogen.", "rates": {"about": "Rates are by transition-state theory, from each named method's energies on r²SCAN+rVV10's structures, with a value for each temperature. The spread is the range of the methods' logarithms. rev-vdW-DF2 and optB88-vdW are close kin, so their agreement shows little. Gases are ideal, with their translation, rigid rotation, symmetry number and spin. Calculated vibrations are r²SCAN+rVV10's harmonic ones, of the whole molecule and of the surface's light atoms that it engages. A small imaginary one counts as real, and any under 50 cm⁻¹ is raised to that. Estimated vibrations come from a rule of ours, which turns a gas's rigid motions into soft vibrations and is fitted to calculated ones, so their prefactors are only typical ones. On 919 calculated states, most of them outside that fit, it misses the free energy's thermal part by 12% on average (about 13-fold in a rate at 280 °C), and by far more with bulky ligands, so it's shifted to match a like calculated state where there is one. Where H₂ meets a precursor's fragment, the estimate for a top or an added product is instead the median of the like calculated ones, which misses those by 7% on average. Every site is taken to cover 0.2 nm², to match the calculated one, to ignore its neighbours and to trap each molecule that strikes it while it's empty. Desorption follows from that by detailed balance. Where an earlier saddle lies between the gas and the bound molecule, desorption has to cross that too. “At once” marks a constant over kT/h, about 10¹³ s⁻¹, where this theory fails and no spread is given. A reaction's rate is how fast an unreacted site is converted for good, if that were its only reaction. A product can fall back until its by-product leaves, or until a further step uses it up, which is assumed to take a second. Only the time that a site spends unreacted is counted, so a rate can exceed that step's. An H atom that splits off an arriving molecule on a metal is assumed not to return. The rate includes the wait for a molecule, so it can't exceed the collisions, and methods that all reach that limit may still differ on the barrier. Tunnelling, other conformers and a weakly bound molecule's free gliding are left out, so the spread isn't the whole error. These are single steps on an ideal face, and not rates of growth.", "celsius": [250, 400, 550], "pressures_Pa": {"precursor": 10, "co-reactant": 100}}, "surfaces": {"Mo(110)": {"is": "bare Mo(110)", "work_function_eV": {"r²SCAN+rVV10": 4.74}}, "TiO₂": {"is": "amorphous TiO₂ with 4.1 OH per nm²", "note": "This is one patch of 1.5 nm² of one glass, whose sites differ from each other and from other patches'. It has a hollow about 5 Å deep. In r²SCAN+rVV10 its three water molecules gain 1.35, 1.05 and 0.44 eV in turn, so the last is too weakly bound to stay even in moist air, and the second would probably desorb in a hot, dry reactor.", "slab's_band_edges_from_the_vacuum_eV": {"r²SCAN+rVV10": {"highest_filled": -7.82, "lowest_empty": -4.6}, "HSE06-D3(BJ)": {"highest_filled": -8.55, "lowest_empty": -4.15}}}}, "precursor_on_the_clean_surfaces": {"Mo(110)": {"cell": "1.12 nm², 64 atoms before the gas, 3×3 k-points and 570 eV", "whole_molecule": "No adsorbed state in which it stays whole is given.", "fastest_reaction_by_r²SCAN+rVV10_at_400_C": {"equation": "MoOF₄ → MoOF₃* + F*", "doubts": ["Some of these results are doubtful; see the notes after them."], "sort": "scission of its Mo–F bond", "bader_charge_of_the_gas's_atoms_at_its_end_e": -2.09, "reaction_energy_eV": {"r²SCAN+rVV10": -4.78, "rev-vdW-DF2": -4.22, "optB88-vdW": -4.32, "spread": "0.56 eV (12%)"}, "vibrations": "calculated", "notes_on_the_results": {"doubts": ["No barrier was found on the path to its product, so its rate is an upper limit.", "Its reaction energy is that of a lower form of the product, to which no way was calculated."]}}, "log10_rate_of_the_fastest_reaction_per_site_per_second": {"r²SCAN+rVV10": [4.2, 4.2, 4.1], "rev-vdW-DF2": [4.2, 4.2, 4.1], "optB88-vdW": [4.2, 4.2, 4.1], "spread": [0.0, 0.0, 0.0]}, "other_reactions": [{"equation": "MoOF₄ → MoF₄* + O*", "doubts": ["Some of these results are doubtful; see the notes after them."], "r²SCAN+rVV10": {"top_eV": -4.09, "reaction_energy_eV": -5.01}, "notes_on_the_results": {"doubts": ["Another proposed path, which might be lower, came to nothing in DFT.", "One of its bonds parts where no saddle was located, so its saddle is that of another stage."]}}], "notes_on_the_results": {"doubts": ["No bound state of the whole molecule was found, as the poses that DFT relaxed reacted."]}}, "TiO₂": {"cell": "1.46 nm², 117 atoms before the gas, 1×1 k-points and 570 eV", "whole_molecule": {"held_by": "1 bond between its Mo and the face's O and 2 bonds between its F and the face's Ti", "shortest_distances_Å": {"its Mo to the face's O": 2.01, "its F to the face's Ti": 2.07}, "its_most_stretched_bond": "Mo–F, by 12%", "bader_charge_of_the_bound_molecule_e": -0.19, "binding_energy_eV": {"r²SCAN+rVV10": -1.49, "rev-vdW-DF2": -1.13, "optB88-vdW": -1.3, "HSE06-D3(BJ)": -1.38, "ωB97M-V": -1.44, "spread": "0.36 eV (24%)"}, "vibrations": "calculated", "desorption": {"log10_prefactor_per_second_at_400_C": 14.6, "log10_rate_constant_per_second": {"r²SCAN+rVV10": [4.8, 7.4, 8.5], "rev-vdW-DF2": [7.2, 8.6, 9.4], "optB88-vdW": [6.6, 8.4, 9.3], "HSE06-D3(BJ)": [6.0, 8.4, 9.4], "ωB97M-V": [5.3, 7.6, 8.7], "spread": [2.4, 1.2, 0.9]}}}, "fastest_reaction_by_r²SCAN+rVV10_at_400_C": {"equation": "O–H* + MoOF₄ → O–MoOF₃* + HF, with that O pulled off the face in the product's settled form", "sort": "exchange of its F with the face's O–H", "lengths_at_its_top_Å": {"O–H, parting": 1.09, "H–F, forming": 1.31, "Mo–O, forming": 1.9}, "barrier_eV": {"r²SCAN+rVV10": 0.64, "rev-vdW-DF2": 0.55, "optB88-vdW": 0.59, "HSE06-D3(BJ)": 0.59, "ωB97M-V": 0.72, "spread": "0.17 eV (27%)"}, "top_eV": {"r²SCAN+rVV10": -0.85, "rev-vdW-DF2": -0.58, "optB88-vdW": -0.71, "HSE06-D3(BJ)": -0.79, "ωB97M-V": -0.71, "spread": "0.27 eV (32%)"}, "reaction_energy_with_the_by_product_in_the_gas_eV": {"r²SCAN+rVV10": -0.41, "rev-vdW-DF2": -0.29, "optB88-vdW": -0.38, "HSE06-D3(BJ)": -0.6, "ωB97M-V": -0.45, "spread": "0.31 eV (76%)"}, "the_same_with_the_product_settled_to_a_lower_form_which_the_rates_do_not_use_eV": {"r²SCAN+rVV10": -0.72, "rev-vdW-DF2": -0.48, "optB88-vdW": -0.63, "HSE06-D3(BJ)": -0.85, "ωB97M-V": -0.84, "spread": "0.37 eV (51%)"}, "desorption_barrier_of_the_by_product_eV": {"r²SCAN+rVV10": 0.58, "rev-vdW-DF2": 0.42, "optB88-vdW": 0.47, "HSE06-D3(BJ)": 0.41, "ωB97M-V": 0.45, "spread": "0.17 eV (29%)"}, "vibrations": "calculated", "log10_prefactor_per_second_at_400_C": 12.7}, "log10_rate_of_the_fastest_reaction_per_site_per_second": {"r²SCAN+rVV10": [4.2, 4.1, 3.6], "rev-vdW-DF2": [3.7, 2.7, 2.0], "optB88-vdW": [4.2, 3.6, 2.8], "HSE06-D3(BJ)": [4.2, 4.0, 3.3], "ωB97M-V": [4.2, 3.6, 2.9], "spread": [0.5, 1.4, 1.6]}, "other_reactions": [{"equation": "MoOF₄ → MoOF₃* + F*", "r²SCAN+rVV10": {"earlier_saddle_on_the_way_to_the_bound_molecule_eV": -0.75, "top_eV": -1.01, "reaction_energy_eV": -1.43}, "notes_on_the_results": {"doubts": ["At 400 °C its product mostly falls back.", "The bound molecule, or a like form of it, lies on its path, past a saddle at -0.75 eV in r²SCAN+rVV10. That saddle counts in the rate from the gas and in desorption, though another way in might be lower. The top that is given is the highest after it, and its vibrations are estimated."]}}]}}, "co_reactant_on_the_clean_surface": {"Mo(110)": {"cell": "1.12 nm², 64 atoms before the gas, 3×3 k-points and 510 eV", "whole_molecule": {"held_by": "2 bonds between its H and the face's Mo", "shortest_distances_Å": {"its H to the face's Mo": 1.88}, "its_most_stretched_bond": "H–H, by 17%", "bader_charge_of_the_bound_molecule_e": -0.17, "binding_energy_eV": {"r²SCAN+rVV10": -0.5, "rev-vdW-DF2": -0.4, "optB88-vdW": -0.35, "spread": "0.15 eV (30%)"}, "vibrations": "calculated", "desorption": {"log10_prefactor_per_second_at_400_C": 14.4, "log10_rate_constant_per_second": {"r²SCAN+rVV10": [10.2, 11.2, 11.7], "rev-vdW-DF2": [11.1, 11.9, 12.3], "optB88-vdW": [11.6, 12.3, 12.6], "spread": [1.4, 1.1, 0.9]}}}, "fastest_reaction_by_r²SCAN+rVV10_at_400_C": {"equation": "H₂ → H* + H*", "doubts": ["Some of these results are doubtful; see the notes after them."], "sort": "scission of its H–H bond", "lengths_at_its_top_Å": {"H–H, parting": 1.06}, "bader_charge_of_the_gas's_atoms_at_its_end_e": -0.98, "barrier_eV": {"r²SCAN+rVV10": 0.05, "rev-vdW-DF2": 0.07, "optB88-vdW": 0.08, "spread": "0.03 eV"}, "top_eV": {"r²SCAN+rVV10": -0.45, "rev-vdW-DF2": -0.34, "optB88-vdW": -0.27, "spread": "0.18 eV (40%)"}, "reaction_energy_eV": {"r²SCAN+rVV10": -1.62, "rev-vdW-DF2": -1.41, "optB88-vdW": -1.33, "spread": "0.29 eV (18%)"}, "vibrations": "calculated", "log10_prefactor_per_second_at_400_C": 13.0, "notes_on_the_results": {"doubts": ["By r²SCAN+rVV10 at 400 °C its H could return within a second, so its rate holds only if that H is carried off."]}}, "log10_rate_of_the_fastest_reaction_per_site_per_second": {"r²SCAN+rVV10": [6.2, 6.2, 6.1], "rev-vdW-DF2": [6.2, 6.1, 6.0], "optB88-vdW": [6.2, 6.0, 5.9], "spread": [0.0, 0.2, 0.2]}}}, "co_reactant_on_what_the_precursor_leaves_at_250_C": {"TiO₂": {"the_fragment": "It's the product of O–H* + MoOF₄ → O–MoOF₃* + HF, with that O pulled off the face in the product's settled form. The fragment is taken as given. By r²SCAN+rVV10 at 250 °C and 10 Pa it forms at 10^4.2 s⁻¹ for each site. An atom that is called the face's may be the fragment's.", "cell": "1.46 nm², 121 atoms before the gas, 1×1 k-points and 570 eV", "whole_molecule": {"held_by": "no bond or hydrogen bond, going by distances", "shortest_distances_Å": {"its H to the face's Ti": 2.56}, "bader_charge_of_the_bound_molecule_e": 0.01, "binding_energy_eV": {"r²SCAN+rVV10": -0.15, "rev-vdW-DF2": -0.1, "optB88-vdW": -0.13, "HSE06-D3(BJ)": -0.15, "ωB97M-V": -0.15, "spread": "0.05 eV (33%)"}, "vibrations": "calculated", "desorption": {"log10_rate_constant_per_second": {"r²SCAN+rVV10": ["at once", "at once", "at once"], "rev-vdW-DF2": ["at once", "at once", "at once"], "optB88-vdW": ["at once", "at once", "at once"], "HSE06-D3(BJ)": ["at once", "at once", "at once"], "ωB97M-V": ["at once", "at once", "at once"]}}}, "fastest_reaction_by_r²SCAN+rVV10_at_400_C": {"equation": "MoO₂F₃* + H₂ → MoHO₂F₂* + HF", "doubts": ["Its top is the highest structure on the lowest way through all that DFT's search calculated, and may be no true saddle.", "Some of these results are doubtful; see the notes after them."], "sort": "transfer of its hydrogen to the fragment's F", "lengths_at_its_top_Å": {"H–H, parting": 0.93, "H–F, forming": 1.23, "Mo–H, forming": 1.91}, "barrier_eV": {"r²SCAN+rVV10": 1.2, "rev-vdW-DF2": 1.15, "optB88-vdW": 1.26, "HSE06-D3(BJ)": 1.19, "ωB97M-V": 1.43, "spread": "0.28 eV (23%)"}, "top_eV": {"r²SCAN+rVV10": 1.05, "rev-vdW-DF2": 1.05, "optB88-vdW": 1.13, "HSE06-D3(BJ)": 1.03, "ωB97M-V": 1.28, "spread": "0.25 eV (24%)"}, "reaction_energy_with_the_by_product_in_the_gas_eV": {"r²SCAN+rVV10": 1.49, "rev-vdW-DF2": 1.36, "optB88-vdW": 1.47, "HSE06-D3(BJ)": 1.21, "ωB97M-V": 1.41, "spread": "0.28 eV (19%)"}, "desorption_barrier_of_the_by_product_eV": {"r²SCAN+rVV10": 0.54, "rev-vdW-DF2": 0.41, "optB88-vdW": 0.45, "HSE06-D3(BJ)": 0.41, "ωB97M-V": 0.43, "spread": "0.13 eV (24%)"}, "vibrations": "calculated", "log10_prefactor_per_second_at_400_C": 11.1, "notes_on_the_results": {"doubts": ["An approximate top stands in for its transition state, so its rate is rough.", "A stretch of that way, between two like minima, has no located saddle, and a higher one may lie there."]}}, "log10_rate_of_the_fastest_reaction_per_site_per_second": {"r²SCAN+rVV10": [-8.3, -5.2, -3.4], "rev-vdW-DF2": [-7.4, -4.8, -3.3], "optB88-vdW": [-8.4, -5.5, -3.8], "HSE06-D3(BJ)": [-6.9, -4.6, -3.1], "ωB97M-V": [-9.3, -6.4, -4.6], "spread": [2.4, 1.8, 1.5]}, "other_reactions": [{"equation": "MoO₂F₃* + H₂ → MoHOF₃(OH)*", "r²SCAN+rVV10": {"top_eV": 1.65, "reaction_energy_eV": 0.6}, "notes_on_the_results": {"doubts": ["At 400 °C its product mostly falls back."]}}]}}, "comparison": {"about": "These are calculated steps on ideal slabs, and no forecast of whether or where a film grows, even where the methods agree. A rule that we built on such steps called 22 of 50 published cases of selective deposition rightly (44%), where always saying “no selectivity” gets 25. What follows comes from the same states as the rates above. The precursor's uptake is how often an empty site gains it for at least a second. Where the bound molecule stays that long, every collision is assumed to count, less any that a calculated saddle before that state turns back. Otherwise it's the collisions times the chance of its likeliest reaction that leaves its central atom there. It has a range where a product can fall back or carry that atom off, or where the whole molecule, if it ignored its neighbours, would fill most sites but leaves within a second, as the further step that uses that state up takes a second or no time. Where r²SCAN+rVV10 has a by-product leave within that second, its calculated exit is the further step, and gives no range.", "log10_of_the_precursor's_uptake_on_Mo(110)_over_that_on_TiO₂": {"r²SCAN+rVV10": [0.0, 0.1, 0.6], "rev-vdW-DF2": [0.5, 1.5, 2.1], "optB88-vdW": [0.1, 0.6, 1.3], "spread": [0.5, 1.4, 1.5]}, "at_400_C": "By r²SCAN+rVV10, on Mo(110) the precursor is taken up by reacting (MoOF₄ → MoOF₃* + F*), at about 10^4 s⁻¹. On Mo(110) DFT didn't search for a barrier on the way to that path's start, so the rate may be too high. On TiO₂ the precursor is taken up by reacting (O–H* + MoOF₄ → O–MoOF₃* + HF, with that O pulled off the face in the product's settled form), at about 10^4 s⁻¹. Its calculated uptake is within tenfold on the two by r²SCAN+rVV10 and optB88-vdW, but at least tenfold faster on Mo(110) by rev-vdW-DF2. It's over 1 s⁻¹ on both by all 3 methods."}, "run_times": {"about": "Measured hours of all the calculations that this pair draws on, most of which other records share. A card is a GPU.", "programs": ["dft", "dft", "PET-MAD-S 1.6.0", "dft-python", "simple-dftd3 1.7"], "r²SCAN+rVV10": {"core_hours": 440.08}, "rev-vdW-DF2": {"core_hours": 39.43}, "optB88-vdW": {"core_hours": 47.56}, "HSE06-D3(BJ)": {"core_hours": 111.59, "card_hours": 0.01}, "ωB97M-V": {"core_hours": 321.03, "card_hours": 0.01}, "searches, and other runs": {"core_hours": 274.25, "card_hours": 0.18}}}